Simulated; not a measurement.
{"formula": "FeGeMoO6", "space_group": "P4_2nm", "property": "Bader charges", "method": {"name": "r²SCAN+U (U = 2.5 eV on Fe and 2.7 eV on Mo), with Bader's analysis of the density", "program": "our DFT code", "known_error": "In our tests on over 100 crystals, our DFT code's and VASP's mean charges of an element differed by 0.01 e in the median, and by about 0.3 e at most, in perchlorates, where our DFT code's match a calculation with all the electrons."}, "notes": ["A Bader charge is not an oxidation state: in a salt it's usually smaller, and in an alloy it also counts how the atoms share the space.", "Our own script averages the atoms' charges, and gives any maximum of the density on a bond between two like atoms of a non-metal or metalloid to those atoms.", "The remaining notes are on the crystal's structure and ground state.", "The gap in r²SCAN+U may be too narrow, but a U on Mo or W can also open a gap in a crystal that is really a metal.", "r²SCAN+U can choose the wrong magnetic order, or give one to a crystal that really has none."], "values": {"mean_charges_e": {"Fe": 1.98, "Ge": 2.57, "Mo": 2.71, "O": -1.21}, "mean_basin_volumes_Å3": {"Fe": 7.5, "Ge": 6.1, "Mo": 9.3, "O": 11.6}}, "structure": {"cell": {"a": 4.528, "c": 9.044}, "sites": [["Fe", "2a", 0, 0, 0], ["Ge", "2a", 0, 0, 0.3373], ["Mo", "2a", 0, 0, 0.6698], ["O", "4c", 0.1897, 0.1897, 0.4991], ["O", "4c", 0.1987, 0.1987, 0.1801], ["O", "4c", 0.2066, 0.2066, 0.836]], "relaxed_in": "r²SCAN+U (U = 2.5 eV on Fe and 2.7 eV on Mo)", "starting_structure": "a calculated one from the Alexandria database"}, "ground_state": {"method": "r²SCAN+U", "program": "our DFT code", "energy_above_hull_meV_per_atom": 13, "magnetic_order": "antiferromagnetic"}, "run_times": {"this_property": ["Our DFT code, r²SCAN+U single point with Bader charges (36 atoms, 100 k-points, spin-polarised): 42 s on 16 vCPUs (AMD EPYC)."]}}